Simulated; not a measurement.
{"formula": "NaLiBa2Cl6", "space_group": "P2_1/c", "property": "orbital make-up of the electronic states", "method": {"name": "r²SCAN+rVV10, with Löwdin's projections of the states", "program": "our DFT code", "known_error": "In our tests on 61 crystals, our DFT code and VASP agreed within 0.05 eV on a centre and 1 point on a share nine times in ten, but another choice of orbitals often changes a share by 10 to 60% of itself, and typically moves a centre by 0.1 eV, or by 0.3 for an early metal's d and 0.7 for a metal's p."}, "notes": ["Our DFT code projects the states on free atoms' orbitals, made orthogonal by Löwdin's method, and our own script averages over energy, so counts and shares are approximate.", "A shell's centre is the mean energy of the middle 80% of its filled states, over all its element's atoms, and its marks are the means around their 10% and 90% points. Its count includes its share of the bonds, so a formally empty shell has one too.", "Energies are from the valence-band top, and states are counted down to −17 eV. A shell may have gaps between its marks, so its centre is a mean and needn't be a level. Weight in a distant band can pull a mark far out, and the centre too.", "The shares of the highest filled and the lowest empty state are means over any states that are degenerate with them. Those within 0.3 eV can differ, since a flatter band nearby can outweigh that state.", "The rest of the states lies in shells that aren't named, such as most elements' outer s, or in no orbital, as between the atoms. Most metals' empty p shells aren't projected on, so their neighbours' counts and shares take in part of that weight.", "The empty d shell of Ba is projected on for the shares, and not for the counts.", "The d shell of Ba is wide enough to take in part of the neighbours' states, so its weight in the filled states can be too high.", "These states are calculated without spin–orbit coupling, which would split Ba 5p.", "The remaining notes are on the crystal's structure and ground state.", "The gap of a halide in r²SCAN+rVV10 is typically 25 to 35% too narrow, by our tests."], "structure": {"cell": {"a": 6.729, "b": 7.693, "c": 11.922, "beta": 124.36}, "sites": [["Na", "2a", 0, 0, 0], ["Li", "2d", 0.5, 0, 0.5], ["Ba", "4e", 0.2839, 0.0982, 0.75], ["Cl", "4e", 0.1665, 0.0187, 0.2607], ["Cl", "4e", 0.2304, 0.6818, 0.0481], ["Cl", "4e", 0.3805, 0.1926, 0.0507]], "relaxed_in": "r²SCAN+rVV10", "starting_structure": "a calculated one from the Alexandria database"}, "values": {"filled_shells": {"Ba 5p": {"electrons_per_atom": 6.0, "centre_eV": -10.4, "lower_mark_eV": -10.8, "upper_mark_eV": -10.2}, "Cl 3p": {"electrons_per_atom": 5.8, "centre_eV": -1.04, "lower_mark_eV": -2.0, "upper_mark_eV": -0.3}}, "shares_within_0.3_eV_of_the_valence_band_top_percent": {"Cl 3p": 98, "Ba 5d": 1, "the rest": 1}, "shares_within_0.3_eV_of_the_conduction_band_bottom_percent": {"Ba 5d": 82, "Cl 3p": 4, "the rest": 14}, "shares_of_the_highest_filled_state_percent": {"Cl 3p": 98, "Ba 5d": 1, "the rest": 1}, "shares_of_the_lowest_empty_state_percent": {"Ba 5d": 84, "Cl 3p": 3, "the rest": 12}}, "ground_state": {"method": "r²SCAN+rVV10", "program": "our DFT code", "energy_above_hull_meV_per_atom": 20, "magnetic_order": "none"}, "notes_on_the_results": {"notes": ["The highest energy at which Ba 5p holds most of the states is −10.10 eV, and the next band begins 7.60 eV above that."]}, "run_times": {"this_property": ["Our DFT code, r²SCAN+rVV10 single point with density of states, 2 runs (20 atoms, 48 k-points, 432-point k-mesh for the density of states): 59 to 65 s each on 16 vCPUs (Intel Xeon).", "Of these, the runs added for the analysis of the shells (methods run: r²SCAN+rVV10) used 17 vCPU-minutes.", "Of these, the runs added for the analysis of the band edges (methods run: r²SCAN+rVV10) used 16 vCPU-minutes.", "A calculation may also rest on runs that weren't added for it."]}}